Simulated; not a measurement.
{"formula": "LaPd8Bi2", "space_group": "Immm", "property": "orbital make-up of the electronic states", "method": {"name": "r²SCAN, with Löwdin's projections of the states", "program": "our DFT code", "known_error": "In our tests on 61 crystals, our DFT code and VASP agreed within 0.05 eV on a centre and 1 point on a share nine times in ten, but another choice of orbitals often changes a share by 10 to 60% of itself, and typically moves a centre by 0.1 eV, or by 0.3 for an early metal's d and 0.7 for a metal's p."}, "notes": ["Our DFT code projects the states on free atoms' orbitals, made orthogonal by Löwdin's method, and our own script averages over energy, so counts and shares are approximate.", "A shell's centre is the mean energy of the middle 80% of its filled states, over all its element's atoms, and its marks are the means around their 10% and 90% points. Its count includes its share of the bonds, so a formally empty shell has one too.", "Energies are from the Fermi level, and states are counted down to −12 eV, or −17 for La 5d, Bi 6s and Bi 6p. A shell may have gaps between its marks, so its centre is a mean and needn't be a level. Weight in a distant band can pull a mark far out, and the centre too.", "Densities of states are of both spins, and are converged to about 5%, except beside narrow peaks and in dips. Those at the Fermi level are averaged over about 0.1 eV, so beside a steep edge they take in its tail.", "The rest of the states lies in shells that aren't named, such as most elements' outer s, or in no orbital, as between the atoms. Most metals' empty p shells aren't projected on, so their neighbours' counts and shares take in part of that weight.", "The d shell of La is wide enough to take in part of the neighbours' states, so its weight in the filled states and at the Fermi level can be too high.", "The f shell of La is empty in the free atom, so its count is mixed in from other states, and its weight in the filled states and at the Fermi level depends much on the projection.", "These states are calculated without spin–orbit coupling, which would split Bi 6p."], "values": {"filled_shells": {"La 5d": {"electrons_per_atom": 1.9, "centre_eV": -2.98, "lower_mark_eV": -5.1, "upper_mark_eV": -0.8}, "La 4f": {"electrons_per_atom": 0.2, "centre_eV": -2.24, "lower_mark_eV": -3.9, "upper_mark_eV": -0.7}, "Pd 4d": {"electrons_per_atom": 9.4, "centre_eV": -2.7, "lower_mark_eV": -4.4, "upper_mark_eV": -1.1}, "Bi 6s": {"electrons_per_atom": 1.8, "centre_eV": -11.17, "lower_mark_eV": -12.2, "upper_mark_eV": -3.0}, "Bi 6p": {"electrons_per_atom": 3.1, "centre_eV": -4.03, "lower_mark_eV": -5.7, "upper_mark_eV": -0.8}}, "states_at_the_fermi_level_per_eV_per_atom": 0.41, "mean_states_per_eV_per_atom_in_ranges_from_the_fermi_level": {"−1.5 to 0 eV": 1.12, "−0.3 to 0 eV": 0.37, "0 to 0.3 eV": 0.43, "0 to 1.5 eV": 0.43}, "shares_at_the_fermi_level_percent": {"Pd 4d": 48, "Bi 6p": 22, "La 5d": 7, "Bi 6s": 3, "La 4f": 1, "the rest": 19}, "states_at_the_fermi_level_per_eV_per_atom_of_its_element": {"La 5d": 0.3, "La 4f": 0.038, "Pd 4d": 0.27, "Bi 6s": 0.077, "Bi 6p": 0.5}}, "structure": {"cell": {"a": 5.076, "b": 5.691, "c": 14.385}, "sites": [["La", "2a", 0, 0, 0], ["Pd", "4f", 0.2524, 0.5, 0], ["Pd", "4i", 0, 0, 0.1909], ["Pd", "8l", 0, 0.2604, 0.3613], ["Bi", "4j", 0.5, 0, 0.319]], "relaxed_in": "r²SCAN", "starting_structure": "a calculated one from the Alexandria database"}, "ground_state": {"method": "r²SCAN", "program": "our DFT code", "energy_above_hull_meV_per_atom": 104, "magnetic_order": "none"}, "notes_on_the_results": {"notes": ["Within 1.5 eV of the Fermi level the density of states, per eV and atom and averaged over about 0.1 eV, is highest (2.17) at −1.10 eV. Within 1.5 eV of the Fermi level it is lowest (0.32) at +1.10 eV."]}, "run_times": {"this_property": ["Our DFT code, r²SCAN single point with density of states (11 atoms, 8×8×8 k-mesh, 14×14×14 k-mesh for the density of states): 87 s on 16 vCPUs (Intel Xeon)."]}}